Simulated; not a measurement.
{"formula": "ZnAs2", "space_group": "P2_1/c", "property": "relaxed structure and ground state", "method": {"name": "BLYP", "program": "dft", "in_general": "The crystal is relaxed with density functional theory in a plane-wave PAW code, using BLYP, a GGA functional, with spin. DFT starts from a learned potential's guess (PET-MAD or PET-OMat) where that lies near the starting structure, and from the starting structure too where the guess goes far. A few collinear magnetic orders are tried wherever a moment survives, and the relaxation keeps the starting symmetry unless such an order lowers it. All this is at 0 K, for perfectly ordered crystals, without zero-point energy, spin–orbit coupling, a Hubbard U or long-range dispersion forces."}, "values": {"volume_Å3_per_atom": 25.82, "density_g_per_cm3": 4.61, "formation_energy_eV_per_atom": -0.182, "band_gap_eV": 0.12, "least_direct_gap_eV": 0.12, "magnetic_order": "none"}, "structure": {"cell": {"a": 9.589, "b": 7.959, "c": 8.319, "beta": 102.55}, "sites": [["Zn", "4e", 0.0794, 0.2487, 0.3943], ["Zn", "4e", 0.3883, 0.5995, 0.2228], ["As", "4e", 0.0678, 0.7459, 0.8924], ["As", "4e", 0.2381, 0.5123, 0.4341], ["As", "4e", 0.2423, 0.5095, 0.9354], ["As", "4e", 0.3843, 0.5758, 0.7199]], "relaxed_in": "BLYP", "starting_structure": "a measured one from the Crystallography Open Database", "before_relaxation": {"space_group": "P2_1/c", "cell": {"a": 9.287, "b": 7.691, "c": 8.01, "beta": 102.28}, "sites": [["Zn", "4e", 0.0809, 0.2479, 0.3957], ["Zn", "4e", 0.3925, 0.5963, 0.2207], ["As", "4e", 0.0691, 0.7468, 0.8919], ["As", "4e", 0.2401, 0.513, 0.4345], ["As", "4e", 0.2414, 0.5082, 0.9368], ["As", "4e", 0.3803, 0.5776, 0.7226]]}}, "measured": ["Measured at an unlisted temperature: a = 9.287 Å, b = 7.691 Å, c = 8.010 Å and β = 102.28° (Fleet, Acta Crystallographica B 30, 122, 1974; COD 2106677). The relaxed volume is 10.9% larger. In the measured cell, the relaxed fractional coordinates put every atom within 0.06 Å of its measured place."], "notes_on_the_results": {"notes": ["Relaxed ZnAs₂: space group P2_1/c, 24 atoms in the primitive cell, 25.82 Å³ per atom, 4.61 g/cm³", "Neighbours: Zn1 has 4 As at 2.49 to 2.57 Å [ZnAs₄ tetrahedron]. Zn2 has 4 As (1 at 2.54, 1 at 2.58 and 2 at 2.60 Å) [ZnAs₄ tetrahedron, angles 105 to 124°]. As1 has 2 As at 2.49 and 2.50 Å and 2 Zn at 2.49 and 2.50 Å. As2 has 2 As at 2.50 and 2.53 Å and 2 Zn at 2.57 and 2.60 Å. As3 has 2 As at 2.49 and 2.53 Å and 2 Zn at 2.56 and 2.60 Å. As4 has 2 As at 2.53 Å and 2 Zn at 2.54 and 2.58 Å.", "Formation energy: −0.182 eV per atom, from hcp Zn (space group P6_3/mmc) and grey As (space group R-3m).", "Magnetism: no moments survive from a start with parallel spins.", "Band gap (BLYP): 0.12 eV, direct, at Γ."]}, "run_times": {"this_calculation": ["The learned potential PET-MAD, first guess at the structure, which DFT may not use (24 atoms): 23 s on 4 vCPUs (AMD EPYC).", "BLYP single point, 4 runs (24 atoms): from 11 s (24 k-points, light settings) to 26 s (3×3×3 k-mesh, spin-polarised) on 4 vCPUs (AMD EPYC), summing to 77 s.", "BLYP single point (24 atoms, 96 k-points): 24 s on 16 vCPUs (AMD EPYC).", "BLYP relaxation (24 atoms, 36 k-points, 7 steps): 14 s on 16 vCPUs (AMD EPYC).", "BLYP single point with band energies, 3 runs (24 atoms, 40 k-points): from 12 s (bands at 15 k-points) to 40 s (bands at 99 k-points) on 16 vCPUs, summing to 67 s.", "Together these used 35 vCPU-minutes."]}}